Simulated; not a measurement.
{"material": "CuZn(110) on Sr-ended SrZrO₃(101) (orthorhombic perovskite structure)", "family": "metal films on oxides and halides", "design": {"metal": "CuZn(110)", "substrate": "SrZrO3(101):Sr"}, "interface": "CuZn(110) on Sr-ended SrZrO₃(101) (orthorhombic perovskite structure)", "metal_structure": "caesium chloride", "model": "A clean film on a clean face, at 0 K. It is strained to a common cell with at least six of its atoms to a layer, and never to a smaller one or a multiple of that, even where the two lattices match, so it usually meets the face at many different sites. The work of adhesion is the work to part them, or twice the metal's surface energy if that is less. The contact angle follows from it by the Young–Dupré equation.", "method": "r²SCAN+rVV10 with PAW at 450 eV, in the DFT code. The learned potential PET-MAD searched for the face's reconstruction and the film's placing, and DFT relaxed the lowest that it found, with the ceramic's lower half held and the film's outer layers rigid. There is no dipole correction. Each material's crystal and surface energy, and an insulator's band edges, were calculated once beforehand, and aren't among this design's timed runs.", "check_against_measurements": {"summary": "The work of adhesion was compared with published wetting, mostly read at second hand (Harding 1970, Ogino 1973, Li 1992, Gladkikh 2015, and others). Nearly all is of liquid drops, whose works were divided by 0.78, the median ratio of the liquids' measured tensions to the calculated surface energies. On 46 pairs, changes were 0.73 J/m² off, against 0.84 for predicting none, but changes of substrate alone were no better than predicting none, and Fe, Co and Ni on silica came out about 1 J/m² too low. So the least change is supported only for a change of metal. A single contact angle, fitted to all pairs, does better, at 0.60. Pairs that reacted in the laboratory were left out, though some are allowed here, such as Ti on MgO. The angle was not scored, and the height and the barrier are unchecked. Three pairs that were found later, on Y₂O₃ and BaTiO₃, were missed by 0.4 to 0.6 J/m², and leave those figures nearly as they are. Only 16 of the listed crystals were compared, so the rest are unchecked, as are films of Sb, Bi and compounds.", "properties": {"work of adhesion": {"bar": "missed, with an error in a change of 0.73 J/m² where at most 0.45 was allowed, and 73% of signs right where 80% were needed", "least_change_taken_as_resolved": "0.8 J/m²"}}, "failed": {"a work of adhesion's change between two substrates": "an error in a change of 0.68 J/m², against a bar of 0.45 and 0.60 for predicting no change"}}, "known_limit": "The work to part is the strained film's, while the metal's surface energy is the unstrained one. The contact angle, the cap on the work of adhesion and any interface energy therefore mix the two, and may be biased where the strain changes the film's area by over 5%, as it does in this cell. The size of that bias wasn't calculated.", "warnings": ["This face's ending names its highest atoms, or an ionic crystal's highest cation, which needn't make up its whole outer plane.", "The film is perfectly ordered, and none of its elements is let gather at a face. Its contact angle is only formal."], "work_of_adhesion_J_per_m2": 1.17, "work_to_part_J_per_m2": 1.17, "work_to_part_before_sides_relax_J_per_m2": 1.6, "work_to_part_by_PET_MAD_J_per_m2": 0.98, "given_back_as_sides_relax_J_per_m2": {"film": 0.33, "ceramic": 0.1}, "contact_angle_degrees": 106, "metal_surface_energy_J_per_m2": 1.61, "ceramic_surface_energy_mean_of_both_faces_J_per_m2": 1.44, "first_layer_above_highest_ceramic_atom_angstrom": 2.56, "first_layer_to_nearest_ceramic_atom": {"Cu–Sr": {"least_angstrom": 3.01, "mean_angstrom": 3.26, "film_atoms": 6, "film_atoms_near_the_least": 4, "near_means_within_angstrom": 0.35}, "Cu–O": {"least_angstrom": 3.64, "mean_angstrom": 3.76, "film_atoms": 6, "film_atoms_near_the_least": 6, "near_means_within_angstrom": 0.35}, "Cu–Zr": {"least_angstrom": 5.39, "mean_angstrom": 5.51, "film_atoms": 6, "film_atoms_near_the_least": 6, "near_means_within_angstrom": 0.35}, "Zn–Sr": {"least_angstrom": 3.35, "mean_angstrom": 3.39, "film_atoms": 6, "film_atoms_near_the_least": 6, "near_means_within_angstrom": 0.35}, "Zn–O": {"least_angstrom": 2.04, "mean_angstrom": 2.59, "film_atoms": 6, "film_atoms_near_the_least": 4, "near_means_within_angstrom": 0.35}, "Zn–Zr": {"least_angstrom": 4.07, "mean_angstrom": 4.47, "film_atoms": 6, "film_atoms_near_the_least": 4, "near_means_within_angstrom": 0.35}}, "in_the_top_angstrom_of_a_cell_of_the_bare_face": "4 O and 4 Sr", "area_angstrom2": 67.2, "film_principal_strains": [-0.004, -0.0592], "angle_as_laid_between_film_shortest_in_plane_bond_and_face_shortest_repeat_degrees": 33.7, "k_mesh": [3, 3, 1], "electron_barrier_with_HSE06_edges_eV": 1.9, "ceramic_HSE06_gap_on_its_mesh_eV": 5.34, "barrier_range_over_the_middle_atoms_eV": 0.69, "barrier_definition": "The bulk's HSE06 conduction edge, lined up on the electrostatic potential at the slab's middle atoms, less the slab's r²SCAN+rVV10 Fermi level. The range is the span of those atoms' line-ups. That span is between single sites of a thin, relaxed slab, and isn't the mean's error. In 173 test designs the innermost atoms alone moved the mean by at most about 0.25 eV.", "bulk_HSE06_and_r2SCAN_edges_seconds_on_16_CPUs": 61, "crystals": ["SrZrO₃ is indexed in Pnma, with a = 5.824 Å, b = 8.187 Å, c = 5.776 Å, as DFT relaxed it. It started from the Crystallography Open Database's entry 1528398, which PET-MAD relaxed first.", "CuZn is indexed in Pm-3m, with a = 2.906 Å, as DFT relaxed it. It started from the Crystallography Open Database's entry 9008814, which PET-MAD relaxed first."], "structure_relaxed_by_PET_MAD": {"cell_angstrom": [[0.0, -8.187, 0.0], [8.203, 0.0, 0.0], [0.0, 0.0, 26.729]], "elements": ["Sr", "Sr", "O", "O", "O", "O", "Sr", "Sr", "O", "O", "O", "O", "Zr", "Zr", "Zr", "Zr", "O", "O", "O", "O", "Sr", "Sr", "O", "O", "O", "O", "Sr", "Sr", "O", "O", "O", "O", "Zr", "Zr", "Zr", "Zr", "O", "O", "O", "O", "Zn", "Zn", "Zn", "Zn", "Zn", "Zn", "Cu", "Cu", "Cu", "Cu", "Cu", "Cu", "Zn", "Zn", "Zn", "Zn", "Zn", "Zn", "Cu", "Cu", "Cu", "Cu", "Cu", "Cu", "Zn", "Zn", "Zn", "Zn", "Zn", "Zn", "Cu", "Cu", "Cu", "Cu", "Cu", "Cu", "Zn", "Zn", "Zn", "Zn", "Zn", "Zn", "Cu", "Cu", "Cu", "Cu", "Cu", "Cu"], "positions_angstrom": [[6.186, -6.142, 11.873], [1.816, -6.143, 12.09], [4.465, -3.854, 12.031], [4.464, -0.243, 12.03], [7.939, -4.363, 12.04], [7.946, -7.915, 12.042], [2.33, -2.048, 11.954], [6.287, -2.048, 11.795], [0.318, -2.047, 10.395], [2.11, -4.418, 10.314], [2.111, -7.864, 10.312], [4.505, -6.141, 10.102], [0.074, -0.025, 10.015], [0.074, -4.069, 10.014], [4.156, -8.197, 10.008], [4.156, -4.084, 10.008], [3.761, -2.047, 9.778], [6.22, -3.781, 9.71], [6.22, -0.313, 9.71], [8.03, -6.141, 9.685], [2.035, -6.141, 8.07], [6.082, -6.141, 8.014], [0.383, -3.769, 7.916], [0.383, -0.325, 7.916], [3.889, -4.418, 7.914], [3.889, -7.863, 7.914], [6.393, -2.047, 7.815], [2.253, -2.051, 7.576], [4.343, -2.051, 6.148], [6.255, -4.208, 6.286], [6.254, -8.082, 6.282], [0.217, -6.143, 6.198], [4.196, -8.124, 5.964], [0.126, -0.016, 5.985], [0.12, -4.082, 5.985], [4.192, -4.167, 5.963], [8.1, -2.052, 5.69], [2.16, -3.95, 5.731], [2.164, -0.163, 5.724], [4.224, -6.146, 5.5], [4.693, -8.232, 14.049], [4.689, -12.243, 14.048], [7.715, -8.166, 14.062], [7.714, -12.31, 14.06], [10.307, -8.191, 14.872], [10.308, -12.29, 14.875], [3.555, -10.241, 15.082], [3.585, -6.149, 15.0], [6.241, -10.227, 14.879], [6.172, -6.139, 14.902], [8.846, -10.243, 14.994], [8.836, -6.147, 15.103], [4.936, -10.222, 17.104], [4.904, -6.129, 17.109], [7.511, -10.224, 17.099], [7.475, -6.128, 17.119], [10.288, -10.223, 17.072], [10.336, -6.128, 17.069], [3.545, -8.19, 16.937], [3.547, -12.26, 16.942], [6.207, -8.179, 16.274], [6.203, -12.27, 16.262], [8.876, -8.166, 16.948], [8.875, -12.285, 16.947], [4.842, -8.113, 19.174], [4.842, -12.207, 19.174], [7.577, -8.113, 19.174], [7.577, -12.207, 19.174], [10.311, -8.113, 19.174], [10.311, -12.207, 19.174], [3.475, -10.16, 19.174], [3.475, -6.066, 19.174], [6.209, -10.16, 19.174], [6.209, -6.066, 19.174], [8.944, -10.16, 19.174], [8.944, -6.066, 19.174], [4.842, -10.16, 21.229], [4.842, -6.066, 21.229], [7.577, -10.16, 21.229], [7.577, -6.066, 21.229], [10.311, -10.16, 21.229], [10.311, -6.066, 21.229], [3.475, -8.113, 21.229], [3.475, -12.207, 21.229], [6.209, -8.113, 21.229], [6.209, -12.207, 21.229], [8.944, -8.113, 21.229], [8.944, -12.207, 21.229]]}, "structure_relaxed_by_DFT": {"cell_angstrom": [[0.0, -8.187, 0.0], [8.203, 0.0, 0.0], [0.0, 0.0, 26.729]], "elements": ["Sr", "Sr", "O", "O", "O", "O", "Sr", "Sr", "O", "O", "O", "O", "Zr", "Zr", "Zr", "Zr", "O", "O", "O", "O", "Sr", "Sr", "O", "O", "O", "O", "Sr", "Sr", "O", "O", "O", "O", "Zr", "Zr", "Zr", "Zr", "O", "O", "O", "O", "Zn", "Zn", "Zn", "Zn", "Zn", "Zn", "Cu", "Cu", "Cu", "Cu", "Cu", "Cu", "Zn", "Zn", "Zn", "Zn", "Zn", "Zn", "Cu", "Cu", "Cu", "Cu", "Cu", "Cu", "Zn", "Zn", "Zn", "Zn", "Zn", "Zn", "Cu", "Cu", "Cu", "Cu", "Cu", "Cu", "Zn", "Zn", "Zn", "Zn", "Zn", "Zn", "Cu", "Cu", "Cu", "Cu", "Cu", "Cu"], "positions_angstrom": [[6.184, -6.139, 11.848], [1.796, -6.139, 12.078], [4.471, -3.825, 12.02], [4.474, -0.264, 12.02], [7.933, -4.37, 12.035], [7.935, -7.906, 12.035], [2.349, -2.045, 11.939], [6.297, -2.046, 11.774], [0.32, -2.046, 10.397], [2.108, -4.414, 10.319], [2.111, -7.866, 10.321], [4.492, -6.14, 10.107], [0.076, -0.025, 10.008], [0.075, -4.067, 10.007], [4.157, -8.197, 9.998], [4.156, -4.083, 9.998], [3.768, -2.046, 9.754], [6.22, -3.788, 9.707], [6.222, -0.305, 9.707], [8.036, -6.14, 9.692], [2.035, -6.141, 8.07], [6.082, -6.141, 8.014], [0.383, -3.769, 7.916], [0.383, -0.325, 7.916], [3.889, -4.418, 7.914], [3.889, -7.863, 7.914], [6.393, -2.047, 7.815], [2.253, -2.051, 7.576], [4.343, -2.051, 6.148], [6.255, -4.208, 6.286], [6.254, -8.082, 6.282], [0.217, -6.143, 6.198], [4.196, -8.124, 5.964], [0.126, -0.016, 5.985], [0.12, -4.082, 5.985], [4.192, -4.167, 5.963], [8.1, -2.052, 5.69], [2.16, -3.95, 5.731], [2.164, -0.163, 5.724], [4.224, -6.146, 5.5], [4.695, -8.227, 14.031], [4.696, -12.232, 14.031], [7.709, -8.154, 14.048], [7.709, -12.304, 14.048], [10.307, -8.182, 14.849], [10.309, -12.278, 14.849], [3.566, -10.23, 15.065], [3.594, -6.137, 14.983], [6.247, -10.224, 14.844], [6.164, -6.126, 14.863], [8.835, -10.23, 14.976], [8.824, -6.136, 15.087], [4.937, -10.212, 17.081], [4.902, -6.119, 17.088], [7.506, -10.212, 17.078], [7.468, -6.119, 17.094], [10.283, -10.212, 17.039], [10.332, -6.118, 17.037], [3.543, -8.178, 16.894], [3.543, -12.248, 16.896], [6.2, -8.171, 16.226], [6.2, -12.262, 16.231], [8.867, -8.155, 16.895], [8.866, -12.272, 16.892], [4.838, -8.121, 19.144], [4.838, -12.215, 19.144], [7.573, -8.121, 19.144], [7.573, -12.215, 19.144], [10.307, -8.121, 19.144], [10.307, -12.215, 19.144], [3.471, -10.168, 19.144], [3.471, -6.074, 19.144], [6.205, -10.168, 19.144], [6.205, -6.074, 19.144], [8.94, -10.168, 19.144], [8.94, -6.074, 19.144], [4.838, -10.168, 21.199], [4.838, -6.074, 21.199], [7.573, -10.168, 21.199], [7.573, -6.074, 21.199], [10.307, -10.168, 21.199], [10.307, -6.074, 21.199], [3.471, -8.121, 21.199], [3.471, -12.215, 21.199], [6.205, -8.121, 21.199], [6.205, -12.215, 21.199], [8.94, -8.121, 21.199], [8.94, -12.215, 21.199]]}, "run_times": ["search of a film's placings with PET-MAD (88 atoms): 177 s on 16 vCPUs (AMD EPYC).", "r²SCAN+rVV10 relaxation of a slab, 5 runs (40 to 88 atoms): 25 to 378 s each on 16 vCPUs (AMD EPYC, Intel Xeon).", "r²SCAN+rVV10 levels of a slab (88 atoms): 115 s on 16 vCPUs (AMD EPYC)."]}